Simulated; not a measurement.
{"formula": "Hf2Ti2N3", "space_group": "C2/m", "property": "electric field gradients and quadrupole couplings", "method": {"name": "r²SCAN", "program": "dft", "known_error": "In our tests on 74 crystals, 83 quadrupole couplings of various elements lay typically 10% from the measured ones, and within 25% four times in five, though small ones can be far off."}, "notes": ["The gradients are for atoms at rest. Vzz is the tensor's principal value of largest size. A coupling is the size of eQVzz/h, for the isotope's tabulated quadrupole moment Q (Stone, IAEA, INDC(NDS)-0833, 2021). A site's number counts its element's sites in the structure's order.", "Spin–orbit coupling is left out, which can move the gradients at and beside Hf. In our tests it moved some heavy elements' by next to nothing, and Bi's in Bi₂Se₃ by over half."], "caution": "Some of these results are doubtful; see the notes after them.", "structure": {"cell": {"a": 10.553, "b": 3.137, "c": 5.27, "beta": 105.55}, "sites": [["Hf", "4i", 0.3841, 0, 0.1541], ["Ti", "4i", 0.1428, 0, 0.3559], ["N", "2a", 0, 0, 0], ["N", "4i", 0.2477, 0, 0.7531]], "relaxed_in": "r²SCAN", "starting_structure": "a calculated one from the Open Quantum Materials Database"}, "values": {"sites": {"Hf": {"Vzz_1e21_V_per_m2": 3.19, "asymmetry": 0.7, "isotope": "177Hf", "quadrupole_coupling_size_MHz": 260, "highest_NQR_line_MHz": 52.9}, "Ti": {"Vzz_1e21_V_per_m2": -3.13, "asymmetry": 0.51, "isotope": "49Ti", "quadrupole_coupling_size_MHz": 18.7, "highest_NQR_line_MHz": 3.9}, "N1": {"Vzz_1e21_V_per_m2": -1.28, "asymmetry": 0.07, "Vzz_axis": "towards a neighbouring Ti", "isotope": "14N", "quadrupole_coupling_size_MHz": 0.634, "highest_NQR_line_MHz": 0.486}, "N2": {"Vzz_1e21_V_per_m2": -0.42, "asymmetry": 0.66, "Vzz_axis": "at 16° to its shortest bond (to Ti)", "isotope": "14N", "quadrupole_coupling_size_MHz": 0.207, "highest_NQR_line_MHz": 0.189}}}, "ground_state": {"method": "r²SCAN", "program": "dft", "energy_above_hull_meV_per_atom": 0, "magnetic_order": "none"}, "notes_on_the_results": {"notes": ["By Löwdin's projections, N1's p orbital along the axis of Vzz holds 1.44 electrons, and the two across it 1.41 each on average; N2's p orbital along the axis of Vzz holds 1.42 electrons, and the two across it 1.41 each on average. These counts move charge from anions to cations, so they compare only between sites with like neighbours, and to about 0.03 electron. In our tests an imbalance of under 0.2 electron followed the gradient poorly.", "At Hf and Ti, a coarser mesh of k-points may change the gradient by up to a quarter, or by 0.04 × 10²¹ V/m² where it is small."]}, "run_times": {"this_property": ["r²SCAN single point with electric field gradients, 2 runs (7 atoms): 19 s (2,304 k-points) and 34 s (5,120 k-points) on 16 vCPUs (AMD EPYC).", "r²SCAN single point (7 atoms, 1,024 k-points): 26 s on 4 vCPUs (AMD EPYC).", "Together these used 16 vCPU-minutes."]}}